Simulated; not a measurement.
{"formula": "LaPuNIBr2", "space_group": "C2/m", "property": "effective masses", "method": {"name": "r²SCAN+rVV10 without spin–orbit coupling or phonons, as the bare bands' conductivity masses, averaged over each edge's carriers at 300 K", "program": "The DFT code and BoltzTraP2 26.3.1"}, "notes": ["A carrier's mass is the harmonic mean over directions.", "The distance to the next band is the least at one k-point, among the states within 0.1 eV of the edge.", "The masses are averaged over magnetic domains.", "The moments are held in their order, which a real crystal may have lost at 300 K. Another order, even of nearly the same energy, can halve or double a heavy mass.", "Values are capped at 50 mₑ. A heavier mass is only rough, and the interpolation's noise can make it far too light.", "In reality an actinide's 5f bands are much changed by spin–orbit coupling and by correlation, which are left out, so the figures for any edge that is made of them are only a rough guide.", "The remaining notes are on the crystal's structure and ground state.", "A partly filled 5f shell has several states in r²SCAN, and a calculation can end in one that is up to 0.1 eV per atom above the lowest, with another gap and another ranking of the magnetic orders.", "r²SCAN puts the filled 5f levels of plutonium too high and the empty ones too low, so the real gap may be much wider than r²SCAN's, as it was by 1.5 to 2 eV in our tests of three dioxides.", "With spin–orbit coupling a gap in r²SCAN+rVV10 is usually too narrow, so it needn't be nearer the real one than the gap without.", "r²SCAN+rVV10 can choose the wrong magnetic order, or give one to a crystal that really has none."], "caution": "Some of these results are doubtful; see the notes after them.", "structure": {"cell": {"a": 16.736, "b": 4.126, "c": 11.434, "beta": 118.33}, "sites": [["La", "4i", 0.1292, 0, 0.277], ["Pu", "4i", 0.4148, 0, 0.0434], ["N", "4i", 0.4324, 0, 0.8578], ["I", "4i", 0.3532, 0, 0.4824], ["Br", "4i", 0.061, 0, 0.7546], ["Br", "4i", 0.2257, 0, 0.1102]], "relaxed_in": "r²SCAN+rVV10", "starting_structure": "a calculated one from the Open Quantum Materials Database"}, "values": {"electron_mass_mₑ": "over 50", "electron_masses_by_direction_mₑ": {"along b": 28, "at 19° from the normal to the bc plane": "over 50", "at 19° from c": "over 50"}, "electron_density_of_states_mass_mₑ": 19, "effective_density_of_conduction_states_at_300_K_per_cm3": 2.1e+21, "distance_to_the_next_conduction_band_of_its_spin_eV": 0.0, "hole_mass_mₑ": 24, "hole_masses_by_direction_mₑ": {"along b": 8.1, "at 9° from c": "over 50", "at 9° from the normal to the bc plane": "over 50"}, "hole_density_of_states_mass_mₑ": 13, "effective_density_of_valence_states_at_300_K_per_cm3": 1.2e+21, "distance_to_the_next_valence_band_of_its_spin_eV": 0.0}, "ground_state": {"method": "r²SCAN+rVV10", "program": "dft", "energy_above_hull_meV_per_atom": 11, "magnetic_order": "antiferromagnetic"}, "notes_on_the_results": {"notes": ["Electrons: 27.7 mₑ along b, 69 at 19° from the normal to the bc plane and 110 at 19° from c, with a harmonic mean of 50. Their density-of-states mass, with all bands and valleys, is 18.9 mₑ. At the edge's own wavevector, the next band of its spin lies 0.01 eV higher. Among the states within 0.1 eV of the edge, that vertical distance falls to zero.", "Holes: 8.14 mₑ along b, 410 at 9° from c and 660 at 9° from the normal to the bc plane, with a harmonic mean of 23.7. Their density-of-states mass, with all bands and valleys, is 13.4 mₑ. At the edge's own wavevector, the next band of its spin lies 0.17 eV lower. Among the states within 0.1 eV of the edge, that vertical distance falls to zero.", "The gap of these bands, 0.81 eV, is well under HSE06's, 2.42, so their edges may be other states than the real ones, or have other shapes.", "The magnetic cell is twice as large as the crystal's primitive cell. That folds the bands, so the next band can be the same one, brought from another wavevector.", "The remaining notes are on the crystal's structure and ground state.", "The crystal's strongest bonds, judged by their lengths, formed layers before its relaxation, and now form a three-dimensional network.", "The ground state's moments on plutonium are the spins alone, without the orbital moments that spin–orbit coupling brings. The real moments on plutonium, and their order, may be quite different, or they may vanish."], "on_the_method": {"known_error": "We have no test on magnets or on bands as narrow as its electrons' and holes', whose masses depend strongly on the functional, and whose real carriers often hop as small polarons."}}, "run_times": {"this_property": ["r²SCAN+rVV10 single point with band energies, 5 runs (24 atoms, 72 k-points, spin-polarised): from 5.2 min (bands at 42 k-points) to 26 min (bands at 320 k-points) on 16 vCPUs, summing to 78 min.", "BoltzTraP2, band interpolation and Boltzmann transport (24 atoms, 18 bands, 154 irreducible k-points): 6 s on 4 vCPUs (Intel Xeon).", "Together these used 21 vCPU-hours."]}}